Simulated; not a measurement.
{"formula": "Si", "space_group": "Fd-3m", "property": "point defect", "of": {"defect": "interstitial Mo"}, "method": {"name": "HSE06 supercell at one k-point, with the atoms relaxed from where r²SCAN left them after a search in PBEsol, and corrected for its size, with r²SCAN's changes of energy in a larger supercell of 128 atoms", "program": "VASP 6.6.1, with our DFT code for the band gap and the permittivities, our DFT code for the step to the valence-band top, our DFT code for the search for higher spins, and pydefect 0.10.1 for the correction", "known_error": "This sort of defect wasn't checked systematically, but donors' levels deeper than 0.1 eV were 0.3 eV from measured ones on average, and anion vacancies' 0.5 eV; those tests had no larger supercell and no relaxation in the hybrid. This method failed a later check on impurities of many sorts, though it would have passed without the cases in Ge. It missed 11 of 52 measured levels, and we allowed at most a fifth. With each missed one put at a band edge, it was off by 17% of the gap on average, and a guess of mid-gap by 24%. That leaves out 54 more, which it hadn't settled or hadn't been run for. Of the 33 in hosts other than Ge it missed 2, and was off by 9%, against that guess's 24%. Any check of this hybrid's levels against measurement, here or in the notes, used r²SCAN's step from the supercell's highest filled level to the valence-band top. None was repeated with the hybrid's own step, which is used here. That step is calculated in our DFT code, and is taken to be the same in VASP."}, "notes": ["Where Mo has a partly filled d or f shell, its levels are less sure, since its starting structures and spins are r²SCAN's, and a hybrid too can misplace such a shell."], "values": {"host_band_gap_eV": 1.15, "stable_charges": [1, 0], "transition_levels": [{"charges": "+1/0", "above_valence_band_eV": 0.36, "below_conduction_band_eV": 0.78}], "capture_of_a_carrier": {"charge_before": 1, "captures": "electron", "zero_phonon_line_eV": 0.78, "relaxation_energy_eV": 0.09, "mean_phonon_energy_meV": 37, "huang_rhys_factor": null, "classical_barrier_to_nonradiative_capture_eV": null, "emission_peak_if_radiative_eV": 0.69, "emission_width_at_300_K_eV": 0.17}}, "measured": ["Measured on Si (Fd-3m): defect level above the valence band 0.28 eV (for Mo, donor, interstitial, activation energy).", "Measured on Si (Fd-3m): defect level above the valence band 0.28 eV (single crystal, for Mo, single donor, interstitial Mo, average of several groups' results).", "Measured on Si (Fd-3m): defect level above the valence band 0.28 eV (for Mo, donor, interstitial)."], "structure": {"origin_choice": 2, "cell": {"a": 5.444}, "sites": [["Si", "8a", 0.125, 0.125, 0.125]], "relaxed_in": "r²SCAN", "starting_structure": "a measured one from the Crystallography Open Database"}, "ground_state": {"method": "r²SCAN", "program": "our DFT code", "energy_above_hull_meV_per_atom": 0, "magnetic_order": "none"}, "notes_on_the_results": {"notes": ["Charges from +4 to −2 were calculated, in a supercell of 54 atoms whose images lie 11.5 Å apart. There, at one mean-value k-point, away from Γ, VASP relaxed 17 defect structures with PBEsol, and then, with r²SCAN, the best at each charge that the defect held. A relaxation stops, often at its first step in the second functional, once it is predicted to gain under 4 meV more in the first or 8 meV in the second, and that gain is counted. One that runs out of steps may have up to 50 meV left. The size correction (after Kumagai and Oba) uses a static permittivity of 11.7.", "VASP then relaxed the perfect cell and six of the defect's structures in HSE06, on the same lattice. The perfect cell's atoms hardly moved. The valence-band top is the perfect cell's highest level, moved by HSE06's own step from its k-point to the true top, and the gap of 1.1 eV is HSE06's by our DFT code. The step from the perfect cell's highest filled level to the valence-band top is 0.23 eV, by two HSE06 runs in our DFT code on r²SCAN's structures: the perfect supercell at its one k-point, and the crystal's own cell on a k-mesh. Having only one k-point shifts that level, usually downwards through the exact exchange, and counting the step from it cancels that error.", "With r²SCAN, VASP also relaxed the states that are stable or nearly so in a larger supercell, of 128 atoms whose images lie 15.4 Å apart, and corrected them likewise. That changed their energies by −0.05 eV at +2, +0.02 eV at +1, −0.01 eV at 0 and −0.03 eV at −1. HSE06 wasn't run in that cell, and its energies at those charges are given the same changes.", "As the Fermi level rises through the gap, the defect's charge goes from +1 to 0. (+1/0) lies 0.36 eV above the valence-band top and 0.78 eV below the conduction-band bottom. No negative state was found to be stable in the gap (though the crossing (0/−1) lies only 0.16 eV inside the conduction band).", "Counting from the valence-band top, the study from r²SCAN's energies, in the same gap, has (+1/0) at 0.42 eV.", "At a charge of +1, with one unpaired electron and 66% of the atoms' spin on one Mo, it has 10 Si at 2.40 to 2.78 Å. At a charge of 0, it has 10 Si at 2.40 to 2.78 Å.", "Where a closed shell's last filled and first empty orbitals lay close in energy and were at least partly localised, our DFT code relaxed it in r²SCAN both without spin and as a triplet, in the first supercell. For the charge of 0, where they lay 0.75 eV apart, the triplet lies 0.41 eV higher than the closed shell. Our DFT code then ran HSE06 on both spins, each held at its own structure in r²SCAN. In HSE06 the triplet at 0 is 0.47 eV higher than the closed shell. At the closed shell's structure instead, the triplet lies 0.56 eV higher than the closed shell. The spins' order may differ in the larger supercell, where they weren't compared. No state with opposed spins and no net moment was sought.", "The defect's own relaxation in HSE06 gained 0.01 eV at +3, 0.00 eV at +2, 0.00 eV at +1, 0.00 eV at 0, 0.00 eV at −1 and 0.00 eV at −2.", "At a charge of +1 the defect can capture an electron from the conduction-band bottom, which frees 0.78 eV. The atoms then move, by 0.9 amu^½ Å in mass-weighted distance, and give 0.09 eV to phonons, so the emission peaks at 0.69 eV. By the forces that set off that motion, the phonons' mean energy is 37 meV. That makes the band 0.14 eV wide at half its height in the cold, and 0.17 eV at 300 K. The classical barrier to capture and the Huang–Rhys factor are too sensitive to the small forces that were left on the initial structure to be given. Any error in HSE06's gap passes into these energies. Stiff modes rule the phonons' mean energy, so a Huang–Rhys factor made from it would be a lower bound. In our one test, HSE06 put the emission of C in GaN 0.6 eV too low.", "Each charge's spin was chosen in PBEsol, unless a triplet was run as above, and at a k-point that splits degenerate levels, so a higher one may be the true one. Only the nearest neighbours are listed, so longer bonds may be left out.", "The remaining notes are on the crystal's structure and ground state.", "At its size, the gap in r²SCAN is typically 20 to 40% too narrow, by our tests, and can be under half the real one."]}, "run_times": {"this_property": ["Our DFT code, r²SCAN single point (2 atoms, 6×6×6 k-mesh): 5 s on 4 vCPUs (Intel Xeon).", "Our DFT code, HSE06 single point with band energies (2 atoms, 7×7×7 k-mesh, bands at 3 k-points): 4 s on 16 vCPUs (Intel Xeon).", "Our DFT code, r²SCAN single point with band energies (2 atoms, 432 k-points, bands at 4 k-points): 5 s on 4 vCPUs (Intel Xeon).", "Our DFT code, r²SCAN DFPT Γ-point phonons, permittivity and Born charges with their ground state (2 atoms, 7×7×7 k-mesh, 12×12×12 k-mesh for the density and further k-points of its own for the field's response): 14 s on 4 vCPUs (Intel Xeon).", "pydefect, finite-size charge corrections, 29 runs: 2 to 3 s each on 4 vCPUs, summing to 59 s.", "Our DFT code, r²SCAN relaxation of a supercell's atoms, to compare its spins, 2 runs (55 atoms, 1 k-point): 70 s (3 steps) and 3.3 min (spin-polarised, 4 steps) on 4 vCPUs (Intel Xeon).", "Our DFT code, HSE06 single point of the perfect supercell for the step to the valence-band top (54 atoms, 1 k-point): 16 s on 16 vCPUs (Intel Xeon).", "Our DFT code, HSE06 single point with band edges for the step to the valence-band top (2 atoms, 576 k-points): 12 s on 16 vCPUs (Intel Xeon).", "Our DFT code, HSE06 single point of a supercell, to compare its spins, 3 runs (55 atoms, 1 k-point): from 67 s to 2.6 min (spin-polarised) on 4 vCPUs (Intel Xeon), summing to 6.1 min.", "Its runs, timed or not, include those on the perfect crystal, and the semilocal search for the defect's structures."]}}